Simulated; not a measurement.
{"material": "Pd3Pb2Te2", "space_group": "Pmmn (59)", "method": "Plane-wave PAW DFT in our DFT code, on a perfect, fully ordered crystal, which may really be disordered, or stable only at another pressure or temperature. The main method, r²SCAN, relaxed it at 0 K within its space group, and searched its primitive cell for a lower electronic or magnetic state. Its Fermi surface is in r²SCAN, PBEsol, LAK (the meta-GGA of Lebeda, Aschebrock and Kümmel), HSE06 and r²SCAN with spin–orbit coupling, all from that structure and any moments, with no further search. Spin–orbit coupling is left out unless it's named. The interpolated bands were cut into sheets at a row of energies, for a thermal mean at 295 K, and Chambers's formula was summed over the electrons' semiclassical orbits on them, without magnetic breakdown. Except in any section on phonons, the scattering isn't calculated. Every state is assumed to have either the same mean free path λ or the same relaxation time, whose size then cancels from the weak-field Hall coefficient.", "definitions": "The Hall tensor R is that of E = (R B) × J, and is negative for electrons. Its mean is a third of its trace. The Hall density is 1/|eR|, from that mean, and counts the carriers only for a single round pocket. ρλ is the resistivity times an equal path, and its mean is that of the mean conductivity. The Hall mobility is the size of the mean R over the mean resistivity, so in an anisotropic metal it mixes directions. It's left out where the anisotropy is extreme, or puts it above the mobility for every choice of axes. The ballistic conductance is per area of the named plane. x lies along a, y in the plane of a and b, and z at right angles to both.", "tests": "Our tests, as shares of a Hall tensor's largest component (or of 0.5e-10 m³/C, if that is more), for assumed scattering: in the main method, finer meshes and sheets moved about 4,000 metals' tensors at 0 K by a median 0.3%, about one in 100 by over 10%, and the worst by 56%. Our own sum over the triangles stands in for the orbits where the usual sheets failed, where ρλ differs over tenfold between directions, or where the tensors at 0 and 295 K lie very far apart. In PBEsol, VASP with BoltzTraP2 repeated 131 cells of up to 8 atoms within a median 2.5% for equal paths and 5% for equal times, though a tenth were over about 20% off, and the worst 73%. The finer settings moved the mean transverse magnetoresistance at 100 T nm by a median 0.3% of itself and up to 20%, where it's over 0.001%. HSE06's k-mesh is twice as coarse as the others', and neither it nor the phonons' meshes were tested.", "lab_check": "Our Hall coefficients missed their lab check, which was fixed beforehand for equal paths. In 15 nonmagnetic compounds at room temperature, two of them silicides and none an aluminide, the main method's differed from the measured ones by a median 59%, with one sign wrong, and 5 of 14 elements' signs were wrong too. For equal times the compounds' differed by 57%, with no sign wrong. With the phonons' own scattering they differed by 39%, with no sign wrong, in the 14 that gave a value. Most of the measurements are of films or were read off figures, and three doubtful ones were left out. Other studies of three of our worst misses, which we looked for only afterwards, differ from those used by up to tenfold and lie nearer to ours, so these figures may overstate our errors up to twofold.", "doubts": ["Some of these results are doubtful; see the notes after them."], "with_the_phonons'_scattering": "Its phonons weren't calculated, so its stability is unchecked too.", "Hall_coefficient_at_295_K_for_assumed_scattering_1e-10_m3_C": {"r²SCAN": {"equal_mean_free_paths": {"field along a": 2.37, "field along b": -6.28, "field along c": -6.56, "mean": -3.49}, "equal_relaxation_times": {"field along a": 0.669, "field along b": -3.62, "field along c": -8.58, "mean": -3.85}}, "PBEsol": {"equal_mean_free_paths": {"field along a": 2.91, "field along b": -5.73, "field along c": -5.86, "mean": -2.89}, "equal_relaxation_times": {"field along a": 1.68, "field along b": -3.43, "field along c": -7.79, "mean": -3.18}}, "LAK": {"equal_mean_free_paths": {"field along a": 2.25, "field along b": -6.47, "field along c": -6.87, "mean": -3.69}, "equal_relaxation_times": {"field along a": 0.352, "field along b": -3.71, "field along c": -8.31, "mean": -3.89}}, "HSE06": {"equal_mean_free_paths": {"field along a": 1.76, "field along b": -6.42, "field along c": -8.17, "mean": -4.27}, "equal_relaxation_times": {"field along a": 0.131, "field along b": -3.56, "field along c": -9.59, "mean": -4.34}}, "r²SCAN with spin–orbit coupling": {"equal_mean_free_paths": {"field along a": 2.71, "field along b": -6.68, "field along c": -5.83, "mean": -3.27}, "equal_relaxation_times": {"field along a": 2.54, "field along b": -6.7, "field along c": -4.53, "mean": -2.9}}}, "its_mean_for_equal_paths": {"sign": "All 5 methods with a value have it negative, though they share that assumption.", "range_across_methods_1e-10_m3_C": 1.38, "as_percent_of_their_mean_size": 39.0}, "from_that_mean": {"r²SCAN": {"sign": "as of electrons", "Hall_density_1e22_per_cm3": 1.79, "Hall_density_per_atom": 0.438, "Hall_mobility_for_each_nm_of_path_cm2_V_s": 1.02}, "PBEsol": {"sign": "as of electrons", "Hall_density_1e22_per_cm3": 2.16, "Hall_density_per_atom": 0.529, "Hall_mobility_for_each_nm_of_path_cm2_V_s": 0.877}, "LAK": {"sign": "as of electrons", "Hall_density_1e22_per_cm3": 1.69, "Hall_density_per_atom": 0.414, "Hall_mobility_for_each_nm_of_path_cm2_V_s": 1.06}, "HSE06": {"sign": "as of electrons", "Hall_density_1e22_per_cm3": 1.46, "Hall_density_per_atom": 0.358, "Hall_mobility_for_each_nm_of_path_cm2_V_s": 1.21}, "r²SCAN with spin–orbit coupling": {"sign": "as of electrons", "Hall_density_1e22_per_cm3": 1.91, "Hall_density_per_atom": 0.468, "Hall_mobility_for_each_nm_of_path_cm2_V_s": 0.945}}, "by_band_in_r²SCAN_for_equal_paths": {"about": "The bands near the Fermi level, upwards in energy, but for those with next to no part. Two that a screw axis sticks together on a face of the zone count as one.", "bands": [{"percent_of_the_conductivity": 47.8, "part_of_the_mean_Hall_coefficient_1e-10_m3_C": 9.12}, {"percent_of_the_conductivity": 52.2, "part_of_the_mean_Hall_coefficient_1e-10_m3_C": -12.6}]}, "magnetoresistance": {"about": "The rise of the resistivity in a field, in % and to no finer than 0.001, for equal paths. It depends only on the field times the path. A mean is over fields and currents along x, y and z. These values have no lab check.", "transverse_mean": {"r²SCAN": {"100 T nm": 2.1, "1000 T nm": 59.0}, "PBEsol": {"100 T nm": 1.9, "1000 T nm": 57.0}, "LAK": {"100 T nm": 2.1, "1000 T nm": 60.0}, "HSE06": {"100 T nm": 2.1, "1000 T nm": 61.0}, "r²SCAN with spin–orbit coupling": {"100 T nm": 2.1, "1000 T nm": 60.0}}, "longitudinal_mean": {"r²SCAN": {"100 T nm": 1.0, "1000 T nm": 16.0}, "PBEsol": {"100 T nm": 0.89, "1000 T nm": 15.0}, "LAK": {"100 T nm": 1.1, "1000 T nm": 16.0}, "HSE06": {"100 T nm": 1.1, "1000 T nm": 16.0}, "r²SCAN with spin–orbit coupling": {"100 T nm": 0.75, "1000 T nm": 14.0}}, "in_r²SCAN_at_100_T_nm": {"field along x": {"current along x": 0.7, "current along y": 1.8, "current along z": 1.8}, "field along y": {"current along x": 0.77, "current along y": 0.86, "current along z": 1.4}, "field along z": {"current along x": 2.9, "current along y": 3.7, "current along z": 1.5}}}, "Fermi_surface": {"r²SCAN": {"rho_lambda_1e-16_ohm_m2": {"along a": 30.3, "along b": 27.9, "along c": 52.1, "mean": 34.1}, "mean_speed_1e5_m_s": 6.52, "ballistic_conductance_1e15_S_m2": {"(001)": 0.159, "(100)": 0.236, "(010)": 0.234, "(110)": 0.242, "(101)": 0.209, "(011)": 0.209, "(111)": 0.219}}, "PBEsol": {"rho_lambda_1e-16_ohm_m2": {"along a": 29.4, "along b": 27.4, "along c": 48.9, "mean": 33.0}, "mean_speed_1e5_m_s": 6.2, "ballistic_conductance_1e15_S_m2": {"(001)": 0.169, "(100)": 0.244, "(010)": 0.24, "(110)": 0.248, "(101)": 0.218, "(011)": 0.217, "(111)": 0.226}}, "LAK": {"rho_lambda_1e-16_ohm_m2": {"along a": 31.0, "along b": 28.3, "along c": 53.9, "mean": 34.8}, "mean_speed_1e5_m_s": 6.59, "ballistic_conductance_1e15_S_m2": {"(001)": 0.155, "(100)": 0.23, "(010)": 0.23, "(110)": 0.237, "(101)": 0.203, "(011)": 0.205, "(111)": 0.214}}, "HSE06": {"rho_lambda_1e-16_ohm_m2": {"along a": 30.9, "along b": 29.2, "along c": 53.8, "mean": 35.2}, "mean_speed_1e5_m_s": 7.55, "ballistic_conductance_1e15_S_m2": {"(001)": 0.154, "(100)": 0.231, "(010)": 0.226, "(110)": 0.234, "(101)": 0.204, "(011)": 0.202, "(111)": 0.212}}, "r²SCAN with spin–orbit coupling": {"rho_lambda_1e-16_ohm_m2": {"along a": 30.8, "along b": 28.2, "along c": 52.9, "mean": 34.6}, "mean_speed_1e5_m_s": 5.71, "ballistic_conductance_1e15_S_m2": {"(001)": 0.158, "(100)": 0.233, "(010)": 0.232, "(110)": 0.238, "(101)": 0.205, "(011)": 0.208, "(111)": 0.214}}}, "at_0_K": {"Hall_coefficient_1e-10_m3_C": {"r²SCAN": {"equal_mean_free_paths": {"field along a": 2.23, "field along b": -6.41, "field along c": -6.78, "mean": -3.65}, "equal_relaxation_times": {"field along a": 0.679, "field along b": -3.74, "field along c": -8.96, "mean": -4.01}}}, "largest_change_of_a_component_with_finer_meshes_and_sheets_in_r²SCAN": {"equal_mean_free_paths": {"1e-10_m3_C": 0.012, "percent_of_the_largest_component": 0.2}, "equal_relaxation_times": {"1e-10_m3_C": 0.026, "percent_of_the_largest_component": 0.3}}}, "copper_calculated_likewise": {"Hall_coefficient_at_295_K_1e-10_m3_C": {"with_the_phonons'_scattering": {"r²SCAN": -0.399, "PBEsol": -0.389, "RPBE": -0.477}, "equal_mean_free_paths": {"r²SCAN": -0.357, "PBEsol": -0.358, "LAK": -0.35, "HSE06": -0.375}, "equal_relaxation_times": {"r²SCAN": -0.452, "PBEsol": -0.453, "LAK": -0.444, "HSE06": -0.472}}, "transverse_magnetoresistance_at_100_T_nm_percent": {"r²SCAN": 0.027, "PBEsol": 0.027, "LAK": 0.027, "HSE06": 0.028}}, "structure_in_r²SCAN": {"conventional_cell": {"lengths_A": [5.9959, 8.6658, 6.6006], "angles_deg": [90.0, 90.0, 90.0]}, "primitive_vectors_A": [[5.9959, 0.0, 0.0], [0.0, 8.6658, 0.0], [0.0, 0.0, 6.6006]], "fractional_sites": [["Pd", 0.0, 0.0, 0.1945], ["Pd", 0.5, 0.5, 0.8055], ["Pd", 0.75, 0.75, 0.0], ["Pd", 0.25, 0.25, 0.0], ["Pd", 0.75, 0.25, 0.0], ["Pd", 0.25, 0.75, 0.0], ["Pb", 0.0, 0.0, 0.7541], ["Pb", 0.5, 0.5, 0.2459], ["Pb", 0.0, 0.5, 0.8053], ["Pb", 0.5, 0.0, 0.1947], ["Te", 0.0, 0.2883, 0.3213], ["Te", 0.0, 0.7117, 0.3213], ["Te", 0.5, 0.7883, 0.6787], ["Te", 0.5, 0.2117, 0.6787]]}, "notes_on_the_results": {"doubts": ["In r²SCAN its bands' parts of the mean Hall coefficient for equal paths nearly cancel, so unequal scattering could change even its sign."]}, "run_times": ["r²SCAN relaxation of the crystal, with a search for lower electronic states, in our DFT code (14 atoms): 324 s on 32 vCPUs (Intel Xeon).", "r²SCAN Fermi sheets at 295 K, with their orbits in a magnetic field, in our DFT code (14 atoms): 515 s on 16 vCPUs (Intel Xeon).", "r²SCAN Fermi sheets at 0 K, with their orbits in a magnetic field, in our DFT code, 2 runs (14 atoms): 73 to 106 s each on 16 vCPUs (AMD EPYC, Intel Xeon).", "PBEsol Fermi sheets at 295 K, with their orbits in a magnetic field, in our DFT code (14 atoms): 143 s on 16 vCPUs (AMD EPYC).", "LAK Fermi sheets at 295 K, with their orbits in a magnetic field, in our DFT code (14 atoms): 151 s on 16 vCPUs (AMD EPYC).", "HSE06 Fermi sheets at 295 K, with their orbits in a magnetic field, in our DFT code (14 atoms): 303 s on 16 vCPUs (AMD EPYC).", "r²SCAN with spin–orbit coupling Fermi sheets at 295 K, with their orbits in a magnetic field, in our DFT code (14 atoms): 701 s on 16 vCPUs (Intel Xeon)."]}